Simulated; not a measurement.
{"formula": "Ni7GeP2", "space_group": "I4/mmm", "property": "optical response and colour of a metal", "method": {"name": "r²SCAN", "program": "dft", "known_error": "In our tests on 21 metals, its reflectance near 633 nm missed the measured one by 4 percentage points in the median, but by 19 to 28 in copper, TiN and AuAl₂, and in an earlier test by 38 in VN."}, "notes": ["The spectrum is that of independent particles, without local fields or spin–orbit coupling. The free electrons' damping isn't calculated, but taken as 0.1 eV. The transitions between bands are smeared by 0.1 eV, and their lifetimes, which would smooth peaks and dips, are left out.", "A reflectance is a flat surface's at normal incidence, and the colour is that of its mirror reflection in daylight. They and ε are means over polarisations. The film is free-standing and has that mean ε, and the sunlight is AM1.5G. The sphere is far smaller than the wavelength, and a value for a range is a mean over photon energy.", "These are the figures of the magnetic order that is given, and can change much with that order. The plasma energy and colour can be far off if the moments are false.", "The lowest plasmon is taken as the first energy at which ε₁ rises through zero with an ε₂ under 2, or under 5 if that zero is sharp. The strongest peak of energy loss can lie far higher. Over 8 eV ε₁ often grazes zero, so the plasmon can be many eV wide, and another zero could have counted. Its energy hasn't been tested against measurement."], "caution": "The crystal's structure or ground state is in some doubt; see the notes after the results.", "structure": {"cell": {"a": 3.622, "c": 17.4}, "sites": [["Ni", "2a", 0, 0, 0], ["Ni", "4d", 0, 0.5, 0.25], ["Ni", "8g", 0, 0.5, 0.1001], ["Ge", "2b", 0, 0, 0.5], ["P", "4e", 0, 0, 0.1724]], "relaxed_in": "r²SCAN", "starting_structure": "a calculated one from the Alexandria database"}, "values": {"unscreened_plasma_energy_of_free_electrons_eV": 4.21, "least_unscreened_plasma_energy_over_polarisations_eV": 3.0, "polarisation_of_plasmon_and_onset": "across c", "lowest_plasmon_eV": 20.66, "interband_onset_eV": null, "reflectance_percent": {"450 nm": 52, "550 nm": 56, "633 nm": 59, "650 nm": 60}, "permittivity_at_633_nm": {"ε1": -6.2, "ε2": 17}, "interband_ε2": {"0.5 eV": 55, "0.75 eV": 48, "1 eV": 41, "1.25 eV": 36, "1.5 eV": 28, "2 eV": 17, "3 eV": 8.0, "5 eV": 7.4}, "plasmonic_quality_−ε1/ε2_at_633_nm": 0.36, "colour_CIELAB": {"L*": 80, "a*": 0, "b*": 5, "C*": 5}, "sunlight_absorbed_by_an_opaque_piece_percent": 39, "daylight_through_a_10_nm_film_percent": 28, "width_of_hyperbolic_range_eV": 0.0, "absorption_of_a_small_sphere_in_water_um2_per_um3": {"400 to 700 nm": 22, "700 to 1350 nm": 4.7}, "mean_interband_ε2_from_800_to_2500_nm": 41}, "ground_state": {"method": "r²SCAN", "program": "dft", "energy_above_hull_meV_per_atom": 2, "magnetic_order": "ferromagnetic", "kind_of_order_is_decided_in_this_method": false}, "notes_on_the_results": {"notes": ["The free electrons' plasma energy is 4.21 eV (4.7 across c and 3.0 along c). The plasmon is given for light polarised across c, where the crystal conducts best. That polarisation's ε₁ first rises through zero at 3.17 eV, but with an ε₂ of 7.7 that is too damped to count as a plasmon. The lowest zero that is sharp, or has little loss, is the plasmon at 20.66 eV.", "Up to 8 eV, the mean ε₂ of the transitions between bands has a local peak of 10 at 3.8 eV. For light polarised across c, the ε₂ of the transitions between bands is already over 1 at 0.3 eV, the lowest energy that is looked at, so no onset is given. A clear window, in which it stays under 1 just above the plasmon, is looked for only where the plasmon lies under 5 eV.", "At 633 nm, depending on the polarisation, it reflects 58% across c and 62% along c, a contrast of 5 points by the unrounded values.", "Between 0.5 and 5 eV, a small sphere of it in water absorbs with its most prominent peak at 3.00 eV, where its cross-section for each volume is 37 μm² per μm³ and ε is −1.4 + 7.7i. By 5 eV that cross-section has risen further, to 61. The sphere's plasmon needs ε₁ near −3.5 and a small ε₂.", "From 0.31 eV to 0.87 eV, ε₁ is negative for one polarisation and positive for another, and that is the widest of several such stretches. But to count as hyperbolic it has to be larger in size than ε₂ in both, and no such range is 0.05 eV wide. Within that stretch it comes nearest at 0.72 eV, where ε is −28 + 39i across c and 42 + 73i along c.", "The remaining notes are on the crystal's structure and ground state.", "The magnetic order is undecided, since the lowest states are too close to rank with confidence. DFT often gives a metal weak moments that the real one lacks, so this one's may not be real."]}, "run_times": {"this_property": ["r²SCAN single point with independent-particle optics (10 atoms, 800 k-points, 400-point k-mesh for the optics, 153 bands, k·p interpolation between the k-points, spin-polarised): 2.9 min on 4 vCPUs (AMD EPYC)."]}}